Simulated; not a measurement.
{"formula": "Fe2MnGe", "space_group": "Fm-3m", "property": "magnetic ground state among collinear orders", "method": {"name": "r²SCAN", "program": "dft", "known_error": "On metals of V to Ni other than oxides and halides in our tests, it told rightly whether a magnet has a net moment or is an antiferromagnet in 82 of 96, made strong magnets' net moments 14% too large on average, and gave moments to 13 of 22 that have no magnetic order. Its competing phases and elements may have used one too. Put on one zero, their energies agreed within 0.13 meV per atom in nine of ten, but about one magnetic run in fifty ended in another state."}, "notes": ["The moments are spins alone, and a site's is that within a sphere whose radius is about 0.4 of its atom's shortest bond.", "r²SCAN puts the magnetic metals Cr, Fe and Co too low in energy beside many of their compounds, so one that has been made can seem unstable, most of all where that element is among its competing phases.", "r²SCAN can give a metal moments that are too large, or that the real one lacks, and can choose the wrong order."], "caution": "Some of these results are doubtful; see the notes after them.", "values": {"magnetic_order": "antiferromagnetic", "kind_of_order_is_decided_in_this_method": true, "net_moment_μB_per_formula_unit": 0.0, "site_moments_μB": {"Fe": [2.26, -2.26], "Mn": [2.97, -2.97]}, "list_of_orders": [{"order": "the ground state's order (spins opposed in half of the Fe–Mn pairs at 2.50 Å and 1/3 of the Fe–Fe pairs at 2.88 Å)", "energy_meV_per_magnetic_atom": -103}, {"order": "spins opposed in half of the Fe–Mn pairs at 2.50 Å and 2/3 of the Fe–Fe pairs at 2.88 Å", "energy_meV_per_magnetic_atom": -56}, {"order": "spins opposed in 1/4 of the Fe–Mn pairs at 2.50 Å and half of the Fe–Fe pairs at 2.88 Å (1.7 μB on Fe)", "energy_meV_per_magnetic_atom": -43}, {"order": "parallel spins", "energy_meV_per_magnetic_atom": 0}, {"order": "Fe opposed to Mn (spins opposed in all of the Fe–Mn pairs at 2.50 Å and none of the Fe–Fe pairs at 2.88 Å)", "energy_meV_per_magnetic_atom": 75}]}, "measured": ["Measured on Fe2MnGe (hexagonal DO19, P63/mmc): saturation moment per atom 1.212 μB (5 K, vibrating sample magnetometry).", "Measured on Fe2MnGe (alloy, P63/mmc): saturation moment per atom 1.375 μB (saturation magnetization)."], "structure": {"cell": {"a": 5.791}, "sites": [["Fe", "8c", 0.25, 0.25, 0.25], ["Mn", "4a", 0, 0, 0], ["Ge", "4b", 0.5, 0.5, 0.5]], "relaxed_in": "r²SCAN", "starting_structure": "a calculated one from the Open Quantum Materials Database"}, "ground_state": {"method": "r²SCAN", "program": "dft", "energy_above_hull_meV_per_atom": 132}, "notes_on_the_results": {"notes": ["By their coarse meshes of k-points, the list's energies can be several meV off.", "Spins are opposed in half of the Fe–Mn pairs at 2.51 Å and in 1/3 of the Fe–Fe pairs at 2.90 Å. The spins form (100) layers 1.4 Å apart, two up and two down.", "This is the lowest state found from 13 collinear starts. The list's distances and energies, per Fe or Mn atom, are from rougher runs with fewer k-points, on the structure relaxed from parallel spins. With the two compared states relaxed and with the full k-points, this state lies 109 meV per Fe or Mn atom below parallel spins. The list leaves out further states, from −29 up.", "In its magnetic order, a distortion strains the crystal by up to 0.2% and shifts atoms by up to 0.04 Å, which is averaged out in the structure that is given."]}}